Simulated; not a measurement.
{"formula": "Ba7PtAu3", "space_group": "Cm", "property": "Mössbauer parameters", "of": {"nucleus": "197Au"}, "method": {"name": "r²SCAN", "program": "dft", "known_error": "Those of linear gold(I) were 11 to 38% too small, and those of square-planar gold(III) up to 1.9 mm/s off, most of all where the measured one is near zero."}, "notes": ["Spin–orbit coupling is left out, which can move the gradients at and beside Pt and Au. In our tests it moved some heavy elements' by next to nothing, and Bi's in Bi₂Se₃ by over half.", "Where the asymmetry is near 1, the signs and Vzz's axis say little.", "The line was fitted to shifts from −1.47 to +2.45 mm/s, so one outside that range may be further off."], "values": {"sites": {"Au1": {"isomer_shift_mm_per_s": null, "quadrupole_splitting_mm_per_s": 1.74, "Vzz_1e21_V_per_m2": 15.4, "asymmetry": 0.65, "Vzz_axis": "at 17° to its shortest bond (to Ba)"}, "Au2": {"isomer_shift_mm_per_s": null, "quadrupole_splitting_mm_per_s": 1.41, "Vzz_1e21_V_per_m2": 11.8, "asymmetry": 0.88, "Vzz_axis": "at 42° to its shortest bond (to Ba)"}}}, "structure": {"cell": {"a": 9.963, "b": 12.283, "c": 8.081, "beta": 114.29}, "sites": [["Ba", "2a", 0, 0, 0], ["Ba", "2a", 0.1792, 0, 0.6164], ["Ba", "2a", 0.5094, 0, 0.1476], ["Ba", "4b", 0.0984, 0.3379, 0.6715], ["Ba", "4b", 0.2693, 0.2543, 0.2305], ["Pt", "2a", 0.3352, 0, 0.3703], ["Au", "2a", 0.8173, 0, 0.5268], ["Au", "4b", 0.4163, 0.2271, 0.9279]], "relaxed_in": "r²SCAN", "starting_structure": "a calculated one from the Alexandria database"}, "ground_state": {"method": "r²SCAN", "program": "dft", "energy_above_hull_meV_per_atom": 66, "magnetic_order": "none"}, "notes_on_the_results": {"notes": ["The parameters are for atoms at rest. Velocities are for the γ ray of 77.3 keV. The splitting has the sign of eQVzz, for the ground level's tabulated quadrupole moment Q of +547 mb (Stone, IAEA, INDC(NDS)-0833, 2021). A site's number counts its element's sites in the structure's order.", "At Au1 the isomer shift comes out as +7.13 mm/s.", "At Au2 the isomer shift comes out as +7.88 mm/s.", "By Löwdin's projections in the DFT code, Au1's d orbitals hold 9.74 electrons, and dxy + dx²−y² − (dxz + dyz)/2 − dz² is +0.02, with z along the axis of Vzz; Au2's d orbitals hold 9.70 electrons, and dxy + dx²−y² − (dxz + dyz)/2 − dz² is +0.02, with z along the axis of Vzz. These counts move charge from anions to cations, so they compare only between sites with like neighbours, and to about 0.03 electron. A positive imbalance makes Vzz more positive, but uneven p orbitals, which aren't counted, often outweigh it.", "The isomer shift is against a source in Pt, from the density at the nucleus by a straight line that is fitted to the measured shifts of 12 sites. It misses those by nearly a fifth of their range, so the shift isn't given as a value."]}, "run_times": {"this_property": ["r²SCAN single point with electric field gradients (11 atoms, 490 k-points): 2.4 min on 16 vCPUs (Intel Xeon).", "r²SCAN single point with electric field gradients on a coarser k-mesh as a check (11 atoms, 192 k-points): 2.5 min on 4 vCPUs (Intel Xeon).", "r²SCAN single point (11 atoms, 192 k-points): 31 s on 16 vCPUs (AMD EPYC).", "Together these used 56 vCPU-minutes."]}}